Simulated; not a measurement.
{"property": "XPS core-level shifts at a defect", "host": "bixbyite Sc₂O₃", "formula": "Sc2O3", "space_group": "Ia-3", "defect": "N on a site of O next to a vacancy of O", "symbol": "N_O–v_O(-1)", "charge": -1, "series": ["Core-level shifts of N in bixbyite Sc₂O₃", "Core-level shifts of the host's atoms around a guest on a site of O next to a vacancy of O in bixbyite Sc₂O₃"], "method": "Every value is calculated by DFT, and not measured, in the plane-wave PAW program VASP 6.6.1. The cell has 160 sites, on a lattice from r²SCAN in our DFT code, with one mean-value k-point, a cutoff of 410 eV and the PAW files N, O and Sc_sv. The start is the lowest state of this charge in an earlier search of many sites, shapes and spins, in r²SCAN and HSE06. Its relaxation is in the meta-GGA r²SCAN, as a closed shell. That state's bonds, charges and core levels are used to choose at most three atoms, within 5.5 Å of the defect. On that structure, r²SCAN, the screened hybrid HSE06 and the GGA PBEsol give each one's binding energy as the difference of two total energies (ΔSCF), without and with a whole core hole. Its electron leaves the cell, the valence electrons relax, and the atoms and the other core electrons are held. The hole has no spin, and there is no spin–orbit coupling. Such an energy holds a constant of the PAW file, so only its shift is given, from a reference in the same supercell. Our own code aligns each cell with the perfect one by its far atoms' core levels, and takes out the potential of a charged defect's images, as Kumagai and Oba's point charges (Phys. Rev. B 89, 195205) in the crystal's calculated static permittivity. Bader charges are from critic2, with the smooth valence density summed in the whole density's basins, so they can differ from all-electron ones. The warm-ups start from neutral atoms' density, which in a charged cell draws a harmless warning from VASP's mixer (BRMIX).", "definitions": "A positive shift is to a higher binding energy. It's that between two peaks of one sample, with one Fermi level, in the limit of few defects. A defect that moves the Fermi level also moves all the peaks together, which isn't counted. A charged defect's own potential is counted, with no screening by free carriers or by a nearby defect of the other sign. The initial-state part is from the Kohn–Sham core level in the ground state, and the screening part is the rest, which is negative where the electrons screen the hole better than at the reference. The final state is the one that an SCF with a closed shell reached, and there are no satellites, widths or intensities. Few atoms lie beside a dilute defect, so a shift doesn't show that its peak could be seen. A small v is a vacancy.", "lab_check": "This method missed its lab check, whose mark was a mean miss of 25%. On 36 shifts of a host's atom with one or two known bonds changed, r²SCAN's mean miss was 0.63 eV, or 56% of the measured shifts' mean size (59% in HSE06 and 52% in PBEsol). Of the 34 that were measured at 0.3 eV or more, it gave 33 the right sign and 1 almost no shift, but it gave the smaller shift of Si–H in silicon the wrong sign. All are lines of O, C, Si, Ge or As, so no metal's line was checked, and none was measured at a lone defect in a bulk crystal. They are of the same bond at a surface, at an interface or in a film, where its strain, screening and charge differ. Our shift was too large in 13 of the 14 where our defect was charged (mostly O–H), and too small in 15 of the 22 where it was neutral. On 6 shifts between two forms of a guest, mostly in heavily doped or implanted samples, r²SCAN's mean miss was 2.55 eV (89%), with every sign right. Most of that miss is from two shifts in SiO₂ between forms of opposite charge, which it made about 2.5 times too large.", "known_error": "In our tests in r²SCAN, a cell about twice as large moved 35 shifts at 16 charged defects by a mean 0.02 eV (1.5% of their mean size) and at most 0.08, and 12 shifts at 6 neutral ones by a mean 0.04 eV (6%) and at most 0.15, at a deep defect in silicon. A cutoff of 600 eV with harder PAW files for the light elements moved 20 shifts by a mean 0.01 eV (0.7%). Like atoms' core levels in the perfect cells differ by up to 0.04 eV, and mostly by under 0.01, so a shift of under 0.1 eV means little. Searching 61 defects again, with three times the random moves, found a lower state at 7 of their 183 stable charges (4%).", "notes": ["In r²SCAN 0.37 electrons lie in Bader basins with no nucleus, in the vacancy or in bonds, and no atom's charge counts them."], "lines": [{"line": "N 1s", "atom": "N1", "which": "the defect's own N", "neighbours_in_r²SCAN": "4 Sc at 2.05 to 2.10 Å", "Bader_charge_in_r²SCAN_e": -1.75, "against": "the line of N_O(-1) in the same crystal", "shift_eV": {"r²SCAN": 0.01, "HSE06": 0.0, "PBEsol": 0.02}, "agreement_between_methods": "The three methods agree that it's within 0.1 eV of zero. They span 0.02 eV.", "parts_in_r²SCAN_eV": {"initial_state": 0.07, "screening": -0.06}, "alignment_and_images_included_in_r²SCAN_eV": -0.03, "reference_sites_in_r²SCAN": [{"neighbours": "4 Sc at 2.04 to 2.11 Å", "Bader_charge_e": -1.72}]}, {"line": "Sc 2p", "atom": "Sc4", "which": "the Sc whose bonds the defect changes most, or one of several such, which is on or near a site of its own, 2.1 Å from the nearest part of the defect", "neighbours_in_r²SCAN": "1 N at 2.10 Å and 4 O at 2.12 to 2.20 Å", "Bader_charge_in_r²SCAN_e": 1.84, "against": "the line of Sc on the same kind of site in the perfect crystal", "shift_eV": {"r²SCAN": -1.71, "HSE06": -1.98, "PBEsol": -1.51}, "shift_from_the_mean_line_of_all_its_sites_eV": {"r²SCAN": -1.74, "HSE06": -2.01, "PBEsol": -1.53}, "agreement_between_methods": "The three methods agree on the sign. They span 0.47 eV, or 27% of their mean size.", "parts_in_r²SCAN_eV": {"initial_state": -0.76, "screening": -0.95}, "alignment_and_images_included_in_r²SCAN_eV": -0.23, "reference_sites_in_r²SCAN": [{"share": 0.25, "neighbours": "6 O at 2.12 Å", "Bader_charge_e": 2.08, "shift_from_the_mean_eV": 0.07}, {"is_this_atom's": true, "share": 0.75, "neighbours": "6 O at 2.08 to 2.16 Å", "Bader_charge_e": 2.07, "shift_from_the_mean_eV": -0.02}]}, {"line": "O 1s", "atom": "O12", "which": "of the O at and around the defect, the one with the largest initial-state shift, which is on or near a site of its own, 2.8 Å from the nearest part of the defect", "neighbours_in_r²SCAN": "4 Sc at 2.06 to 2.17 Å", "Bader_charge_in_r²SCAN_e": -1.38, "against": "the line of O in the perfect crystal", "shift_eV": {"r²SCAN": -0.39, "HSE06": -0.43, "PBEsol": -0.36}, "agreement_between_methods": "The three methods agree on the sign. They span 0.07 eV, or 18% of their mean size.", "parts_in_r²SCAN_eV": {"initial_state": -0.33, "screening": -0.06}, "alignment_and_images_included_in_r²SCAN_eV": -0.23, "reference_sites_in_r²SCAN": [{"neighbours": "4 Sc at 2.08 to 2.16 Å", "Bader_charge_e": -1.38}]}], "structure_in_r²SCAN": {"shape": "One N lies on a 4-fold site of O, with 4 Sc at 2.05 to 2.10 Å. A 4-fold site of O is empty, 2.65 Å from the N.", "largest_force_eV_per_Å": 0.02, "triplet_above_the_closed_shell_at_this_structure_and_k_point_eV": 0.9, "nearest_and_most_shifted_atoms": {"columns": "atom, x, y and z (Å from the defect's middle), Bader charge (e), and initial-state shift (eV; N 1s, O 1s and Sc 2p) from its own site in the perfect crystal, or for one of the defect's own atoms from its reference", "rows": ["N1 1.306 0.232 0.051 -1.75 +0.07", "Sc2 2.279 1.257 -1.436 +2.02 -0.68", "Sc3 -0.109 0.968 1.349 +1.89 -1.06", "Sc4 0.222 -1.143 -1.102 +1.84 -0.76", "Sc5 2.271 -1.119 1.301 +2.03 -0.66", "Sc6 -2.604 -1.179 1.360 +1.84 -0.42", "Sc7 -2.617 1.321 -0.794 +1.76 -0.59", "O8 -3.950 0.123 0.401 -1.40 -0.10", "O9 -1.231 2.453 0.395 -1.40 -0.24", "O10 -1.680 0.196 2.617 -1.40 -0.23", "O11 0.931 -2.499 0.401 -1.39 -0.31", "O12 0.939 0.115 -2.702 -1.38 -0.33", "O13 1.033 -0.216 2.794 -1.38 -0.31", "O14 -1.310 -2.116 -2.193 -1.41 -0.23", "O15 3.283 2.381 0.049 -1.38 -0.29", "O16 -3.548 0.233 -2.294 -1.39 -0.17"]}, "references": {"N_O(-1)": "One N lies on a 4-fold site of O, with 4 Sc at 2.04 to 2.11 Å."}, "primitive_cell_Å": ["4.9169 4.9169 4.9169", "4.9169 -4.9169 -4.9169", "-4.9169 4.9169 -4.9169"], "supercell_matrix": [[1, 2, 1], [-2, -1, -1], [-1, 0, 1]], "nearest_image_Å": 13.9}, "run_times": ["r²SCAN relaxation in VASP, with core levels and a triplet's single point, 2 runs (159 to 160 atoms): 789 to 1,453 s each on 16 vCPUs (AMD EPYC, Intel Xeon).", "r²SCAN relaxation of the perfect cell in VASP, with core levels (160 atoms): 527 s on 16 vCPUs (AMD EPYC).", "r²SCAN single point in VASP, and its Bader charges in critic2, 3 runs (159 to 160 atoms): 238 to 400 s each on 16 vCPUs (AMD EPYC, Intel Xeon).", "r²SCAN single points without a core hole and with each, in VASP, from a semilocal warm-up, 4 runs (159 to 160 atoms): 602 to 1,625 s each on 16 vCPUs (AMD EPYC).", "HSE06 single point without a core hole, in VASP, from a semilocal warm-up, 3 runs (159 to 160 atoms): 1,832 to 2,709 s each on 16 vCPUs (AMD EPYC, Intel Xeon).", "HSE06 single point with a core hole, in VASP, from a semilocal warm-up, 7 runs (159 to 160 atoms): 1,424 to 2,953 s each on 16 vCPUs (AMD EPYC, Intel Xeon).", "PBEsol single points without a core hole and with each, in VASP, from a semilocal warm-up, 4 runs (159 to 160 atoms): 465 to 1,525 s each on 16 vCPUs (AMD EPYC).", "PBEsol single point without a core hole, in VASP, from a semilocal warm-up (160 atoms): 157 s on 16 vCPUs (AMD EPYC)."]}